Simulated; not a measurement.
{"formula": "NaLi3Np2S6", "space_group": "C2/m", "property": "refractive index and optical absorption", "method": {"name": "r²SCAN by independent particles, moved to HSE06's gap, without excitons, local fields, phonons or spin–orbit coupling", "program": "dft", "known_error": "We have no test on magnets, and in our tests on 54 other crystals with direct gaps over 1.2 eV, it missed the refractive index measured below the gap by 3% on average."}, "notes": ["Spin–orbit coupling, which is left out, splits a partly filled f shell, and may change the gap and this spectrum markedly.", "The onsets share the error of HSE06's gap. We have no test on such magnets, and in our tests on four magnetic dioxides of actinides HSE06 missed the measured gap by 0.3 eV on average.", "The remaining notes are on the crystal's structure and ground state.", "A partly filled 5f shell has several states in r²SCAN, and a calculation can end in one that is up to 0.1 eV per atom above the lowest, with another gap and another ranking of the magnetic orders.", "The ground state's moments on neptunium are the spins alone, without the orbital moments that spin–orbit coupling brings. The real moments on neptunium, and their order, may be quite different, or they may vanish.", "r²SCAN puts the filled 5f levels of neptunium too high and the empty ones too low, so the real gap may be much wider than r²SCAN's.", "With spin–orbit coupling a gap in r²SCAN is usually too narrow, so it needn't be nearer the real one than the gap without.", "r²SCAN can choose the wrong magnetic order, or give one to a crystal that really has none."], "caution": "Some of these results are doubtful; see the notes after them.", "structure": {"cell": {"a": 16.39, "b": 3.972, "c": 7.802, "beta": 101.75}, "sites": [["Na", "2a", 0, 0, 0], ["Li", "2c", 0, 0, 0.5], ["Li", "4i", 0.3403, 0, 0.1604], ["Np", "4i", 0.3406, 0, 0.6783], ["S", "4i", 0.1689, 0, 0.5723], ["S", "4i", 0.1747, 0, 0.0949], ["S", "4i", 0.4991, 0, 0.7358]], "relaxed_in": "r²SCAN", "starting_structure": "a calculated one from the Alexandria database"}, "values": {"refractive_index_at_long_wavelengths": 2.39, "electronic_permittivity": 5.72, "refractive_index_at_589_nm": 2.65, "refractive_index_at_589_nm_by_polarisation": {"at 16° from c": 2.48, "at 17° from b": 2.66, "at 33° from a": 2.79}, "birefringence_at_long_wavelengths": 0.212, "birefringence_at_589_nm": 0.317, "abbe_number": null, "onset_of_direct_absorption_at_1_per_μm_eV": 2.21, "onset_above_band_gap_eV": 0.11, "onset_of_direct_absorption_at_10_per_μm_eV": 2.97, "direct_absorption_at_589_nm_per_μm": 0.045, "efficiency_of_an_ideal_solar_cell_0.5_μm_thick_by_direct_absorption_percent": 17.6}, "ground_state": {"method": "r²SCAN", "program": "dft", "energy_above_hull_meV_per_atom": 43, "magnetic_order": "antiferromagnetic"}, "notes_on_the_results": {"notes": ["Every transition is moved up by 1.09 eV, which makes the least direct gap 2.10 eV, as in HSE06. That is also its band gap.", "The transition across r²SCAN's least direct gap is forbidden or nearly so: its Kane energy 2|p|²/m is under 0.01 eV. No transition at that point up to 3.0 eV higher has a mean Kane energy of 1 eV.", "Some polarisation reaches 1 per μm at 2.17 eV, and at 2.35 eV all of them do, a spread of 0.18 eV. The first polarisation lies at 28° from b and the last at 36° from a, 62° apart.", "Up to 9 eV, the mean ε₂, smoothed by 0.1 eV, has peaks of 4.6 at 4.5 eV and 5.3 at 5.8 eV.", "Light of 589 nm lies above the direct gap, so the index there is the real part of a complex one, which we haven't tested and which can change fast with the wavelength. The mean index rises by 0.1902 from 656 to 486 nm, for an Abbe number of 8.7, which doesn't count, since the crystal absorbs at or near those wavelengths.", "Sunlight (AM1.5G) offers 12.6 mA/cm² above the band gap of 2.10 eV, of which a film 500 nm thick on a mirror, with no reflection at its front, absorbs 10.7. With only the radiative loss of a perfect absorber with that gap, a film's efficiency would be 17.6%. That is as uncertain as the absorption near the edge.", "The shift exceeds the gap that it corrects, so the strength of the absorption near the edge is uncertain. Where that absorption is strong, the index is uncertain too, even at long wavelengths. In a magnet one shift for all transitions is crude, and those within an ion's own shell, which colour many such crystals, are missing. With Np, spin–orbit coupling could lower the edge by anything from almost nothing to about 1.2 eV, and no value from this spectrum is corrected for that. If p, d or f levels of Np form a band edge, spin–orbit coupling mixes them, which can brighten a weak or forbidden transition, though not one that parity forbids, and can shrink the spread between polarisations. r²SCAN misplaces the f levels of Np, so the transitions from or to them are unreliable."]}, "run_times": {"this_property": ["HSE06 single point with band energies, 2 runs (24 atoms, 18 k-points, bands at 7 k-points, spin-polarised): 37 to 38 min each on 16 vCPUs (Intel Xeon).", "PBEsol+U single point, with its SCF unconverged (24 atoms, 8 k-points, spin-polarised): 66 s on 4 vCPUs (Intel Xeon).", "PBEsol+U single point, 2 runs (24 atoms, 8 k-points, spin-polarised): 13 s to 4.1 min each on 4 vCPUs (Intel Xeon).", "PBEsol+U search for the lowest filling of the orbitals (24 atoms, 8 k-points, spin-polarised, light settings): 5.5 min on 4 vCPUs (Intel Xeon).", "r²SCAN single point with independent-particle optics, with its SCF unconverged (24 atoms, 144 k-points, 143 empty bands, spin-polarised): 2.0 min on 16 vCPUs (AMD EPYC).", "r²SCAN single point with independent-particle optics, 2 runs (24 atoms, 144 k-points, spin-polarised): 5.4 min (1 k-point for the optics, 82 empty bands) and 50 min (143 empty bands, k·p interpolation between the k-points) on 32 vCPUs (Intel Xeon).", "Together these used 51 vCPU-hours."]}}